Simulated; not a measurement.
{"formula": "CaCuAs", "space_group": "P6_3/mmc", "property": "point defect", "of": {"defect": "interstitial Ca"}, "method": {"name": "r²SCAN supercell at one k-point, searched from several starting structures in PBEsol, corrected for its size, and set against HSE06's band edges", "program": "VASP 6.6.1, with our DFT code for the band edges and the permittivity, and pydefect 0.10.1 for the correction"}, "notes": ["Charges from +2 to 0 were calculated, in a supercell of 48 atoms whose images lie 10.7 Å apart. There, at one mean-value k-point, away from Γ, VASP relaxed twelve defect structures with PBEsol, and then, with r²SCAN, the best at each charge that the defect held. A relaxation stops, often at its first step in the second functional, once it is predicted to gain under 4 meV more in the first or 8 meV in the second, and that gain is counted. One that runs out of steps may have up to 50 meV left. The size correction (after Kumagai and Oba) uses a static permittivity of 20 to 22 by axis."], "caution": "The crystal's structure or ground state is in some doubt; see the notes after the results.", "values": {"host_band_gap_eV": 0.52, "stable_charges": [2, 1, 0], "further_charges_may_be_stable": true, "transition_levels": [{"charges": "+2/+1", "above_valence_band_eV": 0.24, "below_conduction_band_eV": 0.28}, {"charges": "+1/0", "above_valence_band_eV": 0.43, "below_conduction_band_eV": 0.09, "kind": "probably a shallow donor"}], "formation_energy_with_fermi_level_at_valence_band_top_eV": {"+2": 4.6, "+1": 4.83, "0": 5.27}, "formation_energy_with_fermi_level_in_mid_gap_eV": 5.09, "growth_for_these_energies": {"favours_the_defect": "most", "chemical_potentials_from_elements_at_0_K_eV": {"Ca": -1.2}, "in_equilibrium_with": ["elemental Cu", "solid Ca₃As₂ from our own calculations"]}, "opposite_growth": {"chemical_potentials_from_elements_at_0_K_eV": {"Ca": -2.75}, "in_equilibrium_with": ["solid Ca₂Cu₃As₄ from our own calculations", "solid CaCu₄As₂ (structure by analogy)"], "adds_to_formation_energy_eV": 1.55}, "unpaired_electrons": {"+2": 0, "+1": 1, "0": 0}}, "structure": {"cell": {"a": 4.158, "c": 7.945}, "sites": [["Ca", "2a", 0, 0, 0], ["Cu", "2c", "1/3", "2/3", 0.25], ["As", "2d", "1/3", "2/3", 0.75]], "relaxed_in": "r²SCAN", "starting_structure": "a calculated one from the Materials Project"}, "ground_state": {"method": "r²SCAN", "program": "our DFT code", "energy_above_hull_meV_per_atom": 0, "magnetic_order": "none"}, "notes_on_the_results": {"notes": ["Aligned by the mean electrostatic potential, HSE06's valence-band top lies 0.27 eV below r²SCAN's, and its conduction-band bottom 0.12 eV above r²SCAN's, whose gap is 0.13 eV with the supercell's settings. Unless it is said below, a deep level stays put while those edges move, so its depth changes by that edge's shift.", "At a charge of +1 and 0 the electron has a wide orbital made of the band's own states, so that electron's energy is counted from the conduction-band bottom, and moves with it from r²SCAN to HSE06.", "At a charge of +2, it has 1 Cu at 2.64 Å, 4 As at 2.75 to 2.79 Å and 3 Ca at 2.95 Å, and one Cu atom has moved 1.4 Å away from it. At a charge of +1, with one unpaired electron and 48% of the atoms' spin on six Ca and one Cu, it has 1 Cu at 2.66 Å, 4 As at 2.77 to 2.80 Å and 3 Ca at 2.90 to 2.93 Å, and one Cu atom has moved 1.4 Å away from it. At a charge of 0, it has 1 Cu at 2.67 Å, 4 As at 2.77 to 2.83 Å and 3 Ca at 2.89 Å, and one Cu atom has moved 1.4 Å away from it.", "From its element at 0 K, whatever else that would form, it costs 1.20 eV less.", "The following capture's numbers are only for information, and aren't settled, since a carrier has a wide orbital, which so small a cell confines. At a charge of +2 the defect can capture an electron from the conduction-band bottom, which frees 0.28 eV. Its luminescence isn't settled, since the runs of the two charges have the added atom or a neighbour in quite different places, which may be other forms, or only other sites of the same kind, so these numbers are only for information. The atoms then move, and give 0.08 eV to phonons, so the emission peaks at 0.20 eV. Of that relaxation, 0.05 eV is the correction for the cell's size, mostly for the ions' polarisation beyond it. The motion and its forces are only those within the cell. They relax too little within the cell for the phonons' energy to be told from noise, but by a classical estimate the band is 0.15 eV wide at half its height at 300 K. As it came, that energy is 17 meV, for a Huang–Rhys factor of 4.9, which is only for information. The two states' parabolas cross 0.12 eV up, which is the classical barrier to capture without light. Any error in HSE06's gap passes into these energies.", "No run was made at a negative charge, since the search stops where PBEsol shows no level of the defect's own for more electrons, so such a state isn't ruled out. That near the valence-band top, and at so high a charge, (+2/+1) may not lie in the gap at all, given the error of the correction for the cell's size. At charges of +2 and 0, four of the structures began with this Ca exchanged with a nearby Cu. Low-lying results were relaxed at neighbouring charges too. The promising ones were relaxed with r²SCAN too, and were to count only where they lay over 0.05 eV below the best other structure. None of those structures led to a form of this defect that holds its charge and is clearly lower than the states that are given. Once this Ca has the site of one Cu, and that atom lies about 3.4 Å away or more, the two are taken as separate defects, and aren't counted here. Those may together cost less.", "The level (+1/0) is probably shallow, since nearly all of its depth is the correction for the cell's size. The charge +1 is stable by only 0.10 eV, which is within this method's error, so it may not be stable at all. Only its likeliest places were calculated, so a lower one may have been missed. Only the nearest neighbours are listed, so longer bonds may be left out.", "The remaining notes are on the crystal's structure and ground state.", "In r²SCAN, a gap as narrow as this crystal's is often half the real one, or less."], "on_the_method": {"known_error": "This sort of defect wasn't checked systematically, but donors' levels deeper than 0.1 eV were 0.4 eV from measured ones on average, and anion vacancies' 0.6 eV; formation energies were 0.5 eV off for Schottky and Frenkel pairs, nearly all in halides, and a like calculation of neutral oxygen vacancies was 0.8 eV off."}}, "run_times": {"this_property": ["Our DFT code, r²SCAN single point (6 atoms, 108 k-points): 4 s on 4 vCPUs (AMD EPYC).", "Our DFT code, HSE06 single point with band energies (6 atoms, 196 k-points, bands at 2 k-points): 40 s on 16 vCPUs (AMD EPYC).", "Our DFT code, r²SCAN single point with band energies (6 atoms, 196 k-points, bands at 4 k-points): 6 s on 4 vCPUs (AMD EPYC).", "Our DFT code, r²SCAN DFPT Γ-point phonons, permittivity and Born charges with their ground state (6 atoms, 256 k-points, further k-points of its own for the field's response): 41 s on 16 vCPUs (AMD EPYC).", "pydefect, finite-size charge corrections, 13 runs: 2 to 4 s each on 4 vCPUs, summing to 34 s.", "Its runs, timed or not, include those on the perfect crystal, and any on an element, but not those behind its hull of competing phases."]}}